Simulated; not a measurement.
{"step": "Si(CH3)(OC(CH3)(CHC(CH3)(O)))* → SiOC(CH3)(CHC(CH3)(O))* + CH3*", "face": "Pt(111)", "about": "Part of a network of reactions for the thermal atomic layer deposition of Pt on itself. The slab was cut from the crystal at rev-vdW-DF2's lattice (a = 3.954 Å), and is 6.8 Å thick, with its lowest 50% of atoms held. In rev-vdW-DF2's tests of this slab with Cl, CO and an adatom, a finer k-mesh than the energies' moved an energy of adsorption by up to 0.02 eV (1.5%), a wider cell (where the site was the same) by 0.03 eV (1.7%), and more held layers by 0.04 eV (2.7%), where the percentages are of those energies' mean size.", "method": "Plane-wave PAW DFT in our DFT code. rev-vdW-DF2 made the structures and vibrations, from starts that learned potentials proposed, and r²SCAN+rVV10, optB88-vdW and RPBE are single points on those structures. optB88-vdW is close kin to rev-vdW-DF2, so their agreement shows little, and RPBE has no dispersion, so it binds large fragments too weakly. A star marks what is adsorbed. Each fragment is alone in its cell on a clean face, where a film that grows is crowded and rough. Energies are electronic, with no zero-point energy unless they say so. The slab is Pt76, with its lowest 38 atoms held, in a cell of 1.29 nm² by 25 Å, with a dipole correction. Its k-mesh is 2×2 shifted for structures and 3×3 shifted for energies, which are extrapolated from a Gaussian smearing of 0.2 eV. Each energy had a search for lower electronic states. rev-vdW-DF2's also tested for a magnet, and the other methods have spin only where it found one. Wavenumbers are with the slab held still, so by the reduced mass the stretch of a bond to one of its atoms is too low, by up to about half where that atom is much the lighter. Reactants and products are each at their lowest found, and apart, from runs that aren't among those timed here. Atoms count as bonded within 1.22 times the sum of their covalent radii plus 0.1 Å, and hollows of different stacking aren't told apart.", "search": "The learned potential PET-MAD began 18 scans and 40 guesses with the bonds half made, and refined the lowest, which it also tried at 24 other places. Another learned potential climbed from 32 copies of the lowest tops. DFT tried 3 of the lowest paths, and a lower one may exist. Moves between sites and conformers are taken to be faster than the step. One calculator jumped between all these structures, which is the likely cause of any warning on its trajectory's energy.", "known_errors": ["Against 15 barriers of small molecules on Ru, Rh, Ir and NiAl, derived from measurements (three are those of functionals that match molecular beams, one of them RPBE), the mean absolute error was 0.41 eV (46% of the mean size) in rev-vdW-DF2, 0.50 (55%) in r²SCAN+rVV10, 0.35 (39%) in optB88-vdW and 0.16 (18%) in RPBE. On average rev-vdW-DF2 put the 7 from the gas 0.56 eV (77%) too low, the 5 splittings on the surface 0.29 eV (31%) too low and the 3 recombinations 0.28 eV (22%) too high. In rev-vdW-DF2, 29 differences between them of over 0.2 eV (0.87 on average) were 58% off, and 86% had the right sign. So rev-vdW-DF2 missed our pass mark (0.2 eV and 25%, with differences under 50% off and 85% right in sign). RPBE met it. Trends between faces are barely tested. No measured case had a halogen, a precursor or a large ligand, or was on Mo or a silicide.", "A random 162 steps were searched again on PET-MAD alone, about three times as hard and from another seed. In rev-vdW-DF2 its top was over 0.1 eV lower (about 14% of a typical barrier) in 24, and that much higher in 11. Only 10 of the lower ones were converged saddles that lead to the products, and those were at most 0.5 eV lower.", "As a test of the program alone, VASP made r²SCAN+rVV10 single points on the same structures for 1099 steps of smaller fragments without spin. Its barriers differed from our DFT code's by a mean 0.004 eV (0.6% of their mean size), and by at most 0.03."], "outcome": "The top is a saddle that was converged on DFT's forces, with a negative curvature along its mode. DFT relaxations from its two sides gave the structures before and after it. Those could stop at 0.05 eV/Å, so either may be a shelf and no true minimum.", "top_above_the_reactants_eV": {"rev-vdW-DF2": 1.34, "r²SCAN+rVV10": 1.26, "optB88-vdW": 1.48, "RPBE": 1.6, "range": "0.34 eV, 24% of their mean size (0.22 eV without RPBE)"}, "reaction_energy_eV": {"rev-vdW-DF2": 0.62, "r²SCAN+rVV10": 0.58, "optB88-vdW": 0.65, "RPBE": 0.72, "range": "0.14 eV, 22% of their mean size (0.07 eV without RPBE)", "signs": "agree"}, "rates": {"about": "By transition-state theory, at kT/h over the highest in free energy of the top and the two sides, with no tunnelling, diffusion or count of equivalent paths. Where two fragments meet, a constant is per site, and is to be multiplied by both coverages. The adsorbate's atoms vibrate harmonically on a rigid slab, with imaginary modes and those under 50 cm⁻¹ raised to that, which understates the entropy of what is loosely bound.", "°C": [200, 300, 400], "forward": {"rev-vdW-DF2_zero_point_change_to_the_top_eV": -0.05, "rev-vdW-DF2_prefactor_over_the_top_at_300_°C_per_s": "8.5e+11", "log10_rate_constant_per_s": {"rev-vdW-DF2": [-1.9, 0.5, 2.3], "r²SCAN+rVV10": [-1.0, 1.3, 2.9], "optB88-vdW": [-3.3, -0.6, 1.3], "RPBE": [-4.6, -1.7, 0.3], "range": [3.6, 3.0, 2.6], "range_without_RPBE": [2.3, 1.9, 1.6]}}, "backward": {"rev-vdW-DF2_zero_point_change_to_the_top_eV": -0.02, "rev-vdW-DF2_prefactor_over_the_top_at_300_°C_per_s": "3.6e+11", "log10_rate_constant_per_s": {"rev-vdW-DF2": [4.1, 5.4, 6.3], "r²SCAN+rVV10": [4.5, 5.8, 6.6], "optB88-vdW": [3.0, 4.5, 5.6], "RPBE": [2.4, 4.0, 5.2], "range": [2.1, 1.8, 1.4], "range_without_RPBE": [1.5, 1.3, 1.0]}}}, "in_rev-vdW-DF2": {"apart": {"Si(CH3)(OC(CH3)(CHC(CH3)(O)))*": "Si to 3 Pt; C to 1 Pt (×2); O to 1 Pt", "CH3*": "C to 1 Pt", "SiOC(CH3)(CHC(CH3)(O))*": "O to 1 Pt; C to 1 Pt (×2); Si to 3 Pt"}, "along_the_path": {"before": {"eV_against_the_top_on_the_structures_mesh": -1.07, "parting_C1–Si5_Å": 1.87, "bonded": "Si to 3 Pt; C to 1 Pt (×3); O to 1 Pt"}, "top": {"eV_against_the_top_on_the_structures_mesh": 0.0, "parting_C1–Si5_Å": 2.37, "bonded": "C to 1 Pt (×4); Si to 4 Pt; O to 1 Pt"}, "after": {"eV_against_the_top_on_the_structures_mesh": -0.09, "parting_C1–Si5_Å": 3.06, "bonded": "C to 1 Pt (×4); Si to 4 Pt; O to 1 Pt"}}, "at_the_top": {"bonds_to_the_slab_Å": {"C1–Pt(s)": [2.17], "Si5–Pt(s)": [2.24, 2.25, 2.44, 2.86], "C7–Pt(s)": [2.28], "C12–Pt(s)": [2.2], "C14–Pt(s)": [2.21], "O19–Pt(s)": [2.11]}, "own_bonds_Å": {"C1–Si5": 2.37, "Si5–O6": 1.68, "O6–C7": 1.42, "C7–C8": 1.5, "C7–C12": 1.43, "C12–C14": 1.51, "C14–C15": 1.52, "C14–O19": 1.34}, "bader_charge_e": 1.16, "bader_charges_e": {"C1": -0.25, "Si5": 2.22, "O6": -1.3, "C7": 0.43, "C8": 0.03, "C12": -0.05, "C14": 0.62, "C15": 0.03, "O19": -0.97}, "work_function_eV": {"clean": 5.95, "with_it": 4.83}, "d_band_centre_of_the_bonded_atoms_when_clean_eV": -2.18, "largest_move_of_a_slab_atom_Å": 0.31, "wavenumbers_cm-1": "51i 101 110 118 118 124 162 189 207 213 229 242 277 294 321 349 370 412 429 458 476 563 579 717 743 760 786 841 912 931 966 981 999 1065 1121 1196 1213 1271 1337 1347 1358 1360 1410 1410 1414 1417 1423 2829 2917 2917 2981 2983 2999 3020 3035 3070 3075", "structure_Å": "C1 0.00 0.00 2.47; H2 -0.56 -0.93 2.65; H3 -0.55 0.91 2.75; H4 0.87 -0.07 3.17; Si5 2.15 0.27 1.50; O6 3.15 0.38 2.85; C7 4.40 0.93 2.47; C8 4.56 2.30 3.04; H9 3.74 2.95 2.72; H10 5.53 2.74 2.78; H11 4.49 2.20 4.14; C12 5.45 0.00 2.17; H13 5.21 -1.06 2.36; C14 6.92 0.32 2.14; C15 7.76 -0.48 3.12; H16 8.83 -0.34 2.89; H17 7.57 -0.10 4.14; H18 7.52 -1.55 3.09; O19 7.28 1.60 2.04; Pt(s) 0.03 0.04 0.30; Pt(s) 2.60 -1.30 -0.03; Pt(s) 2.20 1.96 0.01; Pt(s) 4.68 0.66 0.22; Pt(s) 7.34 -0.49 0.13; Pt(s) 7.01 2.29 0.07"}}, "run_times": ["a search for a fragment's poses with the learned potential PET-MAD (95 atoms): 802 s on 16 vCPUs (AMD EPYC).", "a search for a step's saddles with the learned potential PET-MAD (95 atoms): 1,584 s on 16 vCPUs (AMD EPYC).", "rev-vdW-DF2 search for a saddle and its ends in our DFT code, with the learned potential PET-MAD choosing the steps, 2 runs (95 atoms): 824 to 886 s each on 16 vCPUs (AMD EPYC).", "rev-vdW-DF2 relaxation of a slab in our DFT code (76 atoms): 85 s on 16 vCPUs (Intel Xeon).", "rev-vdW-DF2 single point on a slab in our DFT code, with a search for lower electronic states, 3 runs (76 to 95 atoms): 26 to 972 s each on 16 vCPUs (AMD EPYC, Intel Xeon).", "r²SCAN+rVV10 single point on a slab in our DFT code, with a search for lower electronic states, 2 runs (76 to 95 atoms): 201 to 459 s each on 16 vCPUs (AMD EPYC, Intel Xeon).", "optB88-vdW single point on a slab in our DFT code, with a search for lower electronic states, 2 runs (76 to 95 atoms): 106 to 120 s each on 16 vCPUs (AMD EPYC, Intel Xeon).", "RPBE single point on a slab in our DFT code, with a search for lower electronic states, 2 runs (76 to 95 atoms): 76 to 88 s each on 16 vCPUs (AMD EPYC, Intel Xeon).", "searches for saddles and their ends with a learned potential, and not DFT (95 atoms): 22 s on one shared H100.", "rev-vdW-DF2 force constants of an adsorbate by finite differences in our DFT code, 4 runs (95 atoms): 807 to 2,597 s each on 16 vCPUs (AMD EPYC, Intel Xeon)."]}